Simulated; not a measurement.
{"formula": "SrV(AsO4)2", "space_group": "C2/m", "property": "a calculation that gave no result", "of": {"calculation": "magnetocrystalline anisotropy", "settings": {"functional": "r2SCAN", "self-consistent": false}}, "method": {"name": "magnetocrystalline anisotropy, for the crystal as relaxed in r²SCAN+U (U = 1 eV on V)", "program": "dft"}, "notes": ["The remaining notes are on the crystal's structure and ground state.", "r²SCAN+U can choose the wrong magnetic order, or give one to a crystal that really has none.", "A U can give moments to a compound with one d electron that really has none, as it does the metal SrVO₃, and VO₂, whose ions really pair."], "structure": {"cell": {"a": 8.063, "b": 5.452, "c": 7.413, "beta": 94.12}, "sites": [["Sr", "2a", 0, 0, 0], ["V", "2c", 0, 0, 0.5], ["As", "4i", 0.3719, 0, 0.713], ["O", "4i", 0.2291, 0, 0.5327], ["O", "4i", 0.3031, 0, 0.9177], ["O", "8j", -0.0104, 0.2435, 0.6944]], "relaxed_in": "r²SCAN+U (U = 1 eV on V)", "starting_structure": "a calculated one from the Open Quantum Materials Database"}, "ground_state": {"method": "r²SCAN+U", "program": "dft", "energy_above_hull_meV_per_atom": 30, "magnetic_order": "antiferromagnetic"}, "notes_on_the_results": {"notes": ["The anisotropy is not settled, since second variation couldn't be solved, and self-consistent runs alone aren't made for an order of so low a symmetry. The finest k-mesh has 54 points, with a smearing of 0.05 eV."]}, "run_times": {"this_calculation": ["r²SCAN single point with force-theorem magnetic anisotropy, stopped by an error (24 atoms, 45 k-points, spin-polarised): 43 s on 16 vCPUs (AMD EPYC).", "r²SCAN single point, 2 runs (24 atoms, spin-polarised): 29 s (45 k-points) and 32 s (54 k-points) on 16 vCPUs (AMD EPYC).", "pymatgen, Ewald sums of magnetic dipoles: 1 s on 4 vCPUs (Intel Xeon).", "Together these used 28 vCPU-minutes."]}}